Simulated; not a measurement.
{"formula": "Cs2AuBr7", "space_group": "I4/mmm", "property": "Bader charges", "method": {"name": "r²SCAN+rVV10, with Bader's analysis of the density", "program": "our DFT code", "known_error": "In our tests on over 100 crystals, our DFT code's and VASP's mean charges of an element differed by 0.01 e in the median, and by about 0.3 e at most, in perchlorates, where our DFT code's match a calculation with all the electrons."}, "notes": ["Sites are numbered by element in the order of the structure's list, and are given only where an element's atoms differ by 0.05 e or more.", "A Bader charge is not an oxidation state: in a salt it's usually smaller, and in an alloy it also counts how the atoms share the space.", "Our own script averages the atoms' charges, and gives any maximum of the density on a bond between two like atoms of a non-metal or metalloid to those atoms.", "The values leave out spin–orbit coupling.", "The remaining notes are on the crystal's structure and ground state.", "In our tests on compounds of Rh, Ir, Pd, Pt or Au with oxygen or a halogen, the gap in r²SCAN+rVV10 was typically 30 to 50% narrower than HSE06's, which may itself be too wide."], "values": {"mean_charges_e": {"Cs": 0.88, "Au": 0.5, "Br": -0.32}, "charges_of_unlike_sites_e": {"Br1": 0.03, "Br2": -0.4, "Br3": -0.37}, "mean_basin_volumes_Å3": {"Cs": 42.2, "Au": 19.3, "Br": 36.2}}, "structure": {"cell": {"a": 7.983, "c": 11.236}, "sites": [["Cs", "4d", 0, 0.5, 0.25], ["Au", "2a", 0, 0, 0], ["Br", "2b", 0, 0, 0.5], ["Br", "4e", 0, 0, 0.2727], ["Br", "8h", 0.2181, 0.2181, 0]], "relaxed_in": "r²SCAN+rVV10", "starting_structure": "a calculated one from the Alexandria database"}, "ground_state": {"method": "r²SCAN+rVV10", "program": "our DFT code", "energy_above_hull_meV_per_atom": 2, "magnetic_order": "none"}, "run_times": {"this_property": ["Our DFT code, r²SCAN+rVV10 single point with Bader charges (10 atoms, 5×5×5 k-mesh): 26 s on 4 vCPUs (AMD EPYC)."]}}